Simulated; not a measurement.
{"formula": "CsFe(SO4)2", "space_group": "P-3", "property": "orbital make-up of the electronic states", "method": {"name": "r²SCAN+U (U = 2.5 eV on Fe), with Löwdin's projections of the states", "program": "our DFT code", "known_error": "In our tests on eleven compounds of Cr to Ni, VASP's U, which acts on other orbitals than our DFT code's, gave the d states 1 to 9 points more of the valence edge, in one made the lowest empty state another band's, and moved the d states' centre up by up to 0.4 eV and the anion's p down by up to 0.6 in the five where those were compared, while another choice of orbitals often changes a share by 10 to 60% of itself."}, "notes": ["Our DFT code projects the states on free atoms' orbitals, made orthogonal by Löwdin's method, and our own script averages over energy, so counts and shares are approximate.", "A shell's centre is the mean energy of the middle 80% of its filled states, over all its element's atoms, and its marks are the means around their 10% and 90% points. Its count includes its share of the bonds, so a formally empty shell has one too.", "What a shell has below the lowest energy that is counted, as in the 2s bands of N, O and F, is left out, so its count can be short.", "Energies are from the valence-band top, and states are counted down to −12 eV, or −17 for Cs 5p. A shell may have gaps between its marks, so its centre is a mean and needn't be a level. Weight in a distant band can pull a mark far out, and the centre too.", "The U lowers the filled states of the shell that it acts on and raises the empty ones, so these figures depend on its size.", "The shares of the highest filled and the lowest empty state are means over any states that are degenerate with them. Those within 0.3 eV can differ, since a flatter band nearby can outweigh that state.", "The rest of the states lies in shells that aren't named, such as most elements' outer s, or in no orbital, as between the atoms. Most metals' empty p shells aren't projected on, so their neighbours' counts and shares take in part of that weight.", "The empty d shell of Cs isn't projected on, so the other atoms' shares take in part of that weight.", "These states are calculated without spin–orbit coupling, which would split Cs 5p.", "The remaining notes are on the crystal's structure and ground state.", "In our tests on oxides, the gap in r²SCAN with a U missed measured ones by 0.5 eV on average, and was about as often too wide as too narrow.", "r²SCAN+U can choose the wrong magnetic order, or give one to a crystal that really has none."], "structure": {"cell": {"a": 4.914, "c": 8.817}, "sites": [["Cs", "1a", 0, 0, 0], ["Fe", "1b", 0, 0, 0.5], ["S", "2d", "1/3", "2/3", 0.3095], ["O", "2d", "1/3", "2/3", 0.1446], ["O", "6g", 0.0753, 0.3609, 0.3661]], "relaxed_in": "r²SCAN+U (U = 2.5 eV on Fe)", "starting_structure": "a calculated one from the Materials Project"}, "values": {"filled_shells": {"Cs 5p": {"electrons_per_atom": 6.0, "centre_eV": -5.33, "lower_mark_eV": -5.9, "upper_mark_eV": -4.2}, "Fe 3d": {"electrons_per_atom": 5.6, "centre_eV": -5.83, "lower_mark_eV": -8.2, "upper_mark_eV": -2.0}, "S 3p": {"electrons_per_atom": 1.2, "centre_eV": -6.02, "lower_mark_eV": -7.6, "upper_mark_eV": -3.1}, "O 2p": {"electrons_per_atom": 4.9, "centre_eV": -2.8, "lower_mark_eV": -7.3, "upper_mark_eV": -0.3}}, "shares_within_0.3_eV_of_the_valence_band_top_percent": {"O 2p": 96, "Fe 3d": 2, "the rest": 2}, "shares_within_0.3_eV_of_the_conduction_band_bottom_percent": {"Fe 3d": 89, "O 2p": 9, "S 3p": 1, "the rest": 1}, "shares_of_the_highest_filled_state_percent": {"O 2p": 95, "Fe 3d": 3, "the rest": 2}, "shares_of_the_lowest_empty_state_percent": {"Fe 3d": 93, "O 2p": 5, "S 3p": 1, "the rest": 1}}, "ground_state": {"method": "r²SCAN+U", "program": "our DFT code", "energy_above_hull_meV_per_atom": 0, "magnetic_order": "antiferromagnetic"}, "notes_on_the_results": {"notes": ["The highest energy at which Cs 5p holds most of the states is −4.88 eV, with no empty range between that and the next filled states."]}, "run_times": {"this_property": ["Our DFT code, r²SCAN+U single point with density of states (24 atoms, 72 k-points, 672-point k-mesh for the density of states, spin-polarised): 1.7 min on 16 vCPUs (AMD EPYC)."]}}